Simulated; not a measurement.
{"formula": "CeInOS2", "space_group": "P4/nmm", "property": "relaxed structure and formation energy", "method": {"name": "r²SCAN", "program": "dft", "known_error": "On compounds other than oxides and halides in our tests, it missed measured formation enthalpies by 0.06 eV per atom and volumes by 1.6% on average. Its competing phases and elements may have used any of our builds. Put on one zero, their energies agreed within 0.13 meV per atom in nine of ten, but about one magnetic run in fifty ended in another state."}, "notes": ["A learned potential took the relaxation's first steps, and DFT finished it. No distortion of lower symmetry was looked for, except any that an order of spins or orbitals brings, so the crystal may be unstable against one.", "The hull is built from a list of measured and predicted phases of these elements, in the same method. Most of those were relaxed by a learned potential and then loosely by DFT, which in a few left the potential's cell as it was.", "The states at the Fermi level are averaged over about 0.1 eV.", "A label such as S1 counts that element's sites, in the structure's order.", "Our list of phases has no other structure of this formula, so none was compared.", "r²SCAN leaves the 4f electron of trivalent Ce at the Fermi level, which can make an insulator a metal. A partly filled 4f shell has several states in r²SCAN, and a calculation can end in one that is up to 0.1 eV per atom above the lowest.", "r²SCAN can give a metal moments that are too large, or that the real one lacks, and can choose the wrong order.", "The moment on Ce is the spin alone, without the orbital moment, which opposes the spin and is usually larger."], "caution": "Some of these results are doubtful; see the notes after them.", "structure": {"origin_choice": 2, "cell": {"a": 3.913, "c": 13.024}, "sites": [["Ce", "2c", 0.25, 0.25, 0.0978], ["In", "2c", 0.25, 0.25, 0.6086], ["O", "2a", 0.75, 0.25, 0], ["S", "2c", 0.25, 0.25, 0.4045], ["S", "2c", 0.25, 0.25, 0.7982]], "relaxed_in": "r²SCAN", "before_relaxation": {"source": "a calculated one from the Alexandria database", "space_group": "P4/nmm", "origin_choice": 2, "cell": {"a": 3.886, "c": 13.264}, "sites": [["Ce", "2c", 0.25, 0.25, 0.0973], ["In", "2c", 0.25, 0.25, 0.6112], ["O", "2a", 0.75, 0.25, 0], ["S", "2c", 0.25, 0.25, 0.4005], ["S", "2c", 0.25, 0.25, 0.8046]]}}, "values": {"formation_energy_eV_per_atom": -2.091, "energy_above_hull_meV_per_atom": 1, "cohesive_energy_eV_per_atom": 5.12, "band_gap_eV": 0.0, "states_at_fermi_level_per_eV_per_atom": 0.7, "unenhanced_sommerfeld_coefficient_mJ_per_K2_per_mol_of_atoms": 1.64, "density_g_per_cm3": 5.58, "volume_Å3_per_atom": 19.94, "magnetic_order": "ferromagnetic", "kind_of_order_is_decided_in_this_method": false, "net_moment_μB_per_formula_unit": 0.73, "dimensions_of_bonding": 3, "is_polar": false, "nearest_neighbours_Å": {"Ce–O": 2.33, "In–S": 2.47}, "neighbours": {"Ce": "4 O at 2.33 Å and 4 S at 3.08 Å [2 more S at 3.90 to 3.99 Å]", "In": "6 S (1 at 2.47, 1 at 2.66 and 4 at 2.77 Å) [InS₆ octahedron, uneven bonds, angles 86 to 94°]", "O": "4 Ce at 2.33 Å", "S1": "5 In (1 at 2.66 and 4 at 2.77 Å)", "S2": "1 In at 2.47 Å and 4 Ce at 3.08 Å"}, "shortest_distances_of_other_pairs_Å": {"Ce–Ce": 3.76, "In–In": 3.91}, "lowest_mixture_of_other_formulas": [{"formula": "Ce3O3S2", "space_group": "Pnma", "share_of_atoms": 0.533, "formation_energy_eV_per_atom": -3.267, "structure_is_from": "the Materials Project"}, {"formula": "In2S3", "space_group": "I4_1/amd", "share_of_atoms": 0.333, "formation_energy_eV_per_atom": -0.767, "structure_is_from": "the Materials Project"}, {"formula": "InS", "space_group": "P6_3/mmc", "share_of_atoms": 0.133, "formation_energy_eV_per_atom": -0.707, "structure_is_by_analogy": true}], "energy_above_that_mixture_meV_per_atom": 1}, "measured": ["Measured: volume 20.07 Å³/atom (150 K, diffraction)."], "notes_on_the_results": {"notes": ["Through its 4 O and 4 S, Ce shares faces with 4 Ce, edges with 4 Ce, and corners with 4 Ce and 4 In. Through its 6 S, In shares edges with 8 In, and corners with 4 Ce and 4 In (In–S–In 173°).", "The formation energy is relative to fcc Ce, tetragonal In, O₂ molecules and orthorhombic S₈.", "The InS in the mixture lies 5 meV per atom below a measured form, which is in space group Pnnm (COD 1540925).", "The relaxed crystal is itself among the listed phases, and the Materials Project or the COD lists a sample in its space group.", "The magnetic order is undecided, since the lowest states are too close to rank with confidence.", "A distortion to a lower symmetry shifts atoms by up to 0.02 Å, which is averaged out in the structure that is given."]}, "run_times": {"relaxation_and_ground_state": ["The learned potential PET-MAD, first guess at the structure, which DFT may not use (10 atoms): 17 s on 4 vCPUs (AMD EPYC).", "r²SCAN single point, 9 runs (10 atoms, spin-polarised): from 32 s (50 k-points) to 3.5 min (128 k-points, light settings) on 4 vCPUs (Intel Xeon), summing to 16 min.", "r²SCAN single point, 4 runs (spin-polarised): from 13 s to 42 s (both of those: 20 atoms, 100 k-points, light settings) on 16 vCPUs, summing to 98 s.", "r²SCAN relaxation, 2 runs (10 atoms, spin-polarised): 77 s (196 k-points, 8 steps) and 82 s (486 k-points, 6 steps) on 16 vCPUs (Intel Xeon).", "r²SCAN single point (10 atoms, 200 k-points, light settings): 12 s on 4 vCPUs (Intel Xeon).", "r²SCAN single point, 4 runs (spin-polarised): from 13 s to 45 s (both of those: 20 atoms, 128 k-points, light settings) on 16 vCPUs, summing to 2.1 min.", "r²SCAN relaxation, 2 runs (20 atoms, spin-polarised): 72 s (120 k-points, 6 steps) and 98 s (224 k-points, 4 steps) on 16 vCPUs (Intel Xeon).", "r²SCAN single point with band energies (10 atoms, 448 k-points, bands at 316 k-points, spin-polarised): 31 s on 16 vCPUs (Intel Xeon).", "Together these used 3.7 vCPU-hours."]}}